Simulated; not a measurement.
{"formula": "Tl2BiPuSe4", "space_group": "P2/m", "property": "magnetic ordering temperature, exchange couplings and magnons", "method": {"name": "r²SCAN+rVV10 fit to collinear orders' energies, with a classical Monte Carlo", "program": "The DFT code and UppASD 6.0.2", "known_error": "Our tests had too few crystals with such spins to give its error."}, "notes": ["The couplings are from the energies of collinear orders, with the relaxed crystal held. 16 runs were made, in cells of up to 32 atoms. The k-meshes have 20 to 48 points.", "The Curie–Weiss temperature is much rougher than an ordering temperature, and can have the wrong sign where couplings compete.", "With the same couplings, quantum spins S would have mean-field and Curie–Weiss temperatures (S + 1)/S times as large as these classical ones.", "The remaining notes are on the crystal's structure and ground state.", "A partly filled 5f shell has several states in r²SCAN, and a calculation can end in one that is up to 0.1 eV per atom above the lowest, with another gap and another ranking of the magnetic orders.", "r²SCAN puts the filled 5f levels of plutonium too high and the empty ones too low, so the real gap may be much wider than r²SCAN's.", "With spin–orbit coupling a gap in r²SCAN+rVV10 is usually too narrow, so it needn't be nearer the real one than the gap without.", "r²SCAN+rVV10 can choose the wrong magnetic order, or give one to a crystal that really has none."], "caution": "Some of these results are doubtful; see the notes after them.", "values": {"neel_temperature_K": null}, "structure": {"cell": {"a": 7.355, "b": 4.272, "c": 7.963, "beta": 108.11}, "sites": [["Tl", "1a", 0, 0, 0], ["Tl", "1e", 0.5, 0.5, 0], ["Bi", "1f", 0, 0.5, 0.5], ["Pu", "1g", 0.5, 0, 0.5], ["Se", "2m", 0.2412, 0, 0.7148], ["Se", "2n", 0.2664, 0.5, 0.2881]], "relaxed_in": "r²SCAN+rVV10", "starting_structure": "a calculated one from the Alexandria database"}, "ground_state": {"method": "r²SCAN+rVV10", "program": "dft", "energy_above_hull_meV_per_atom": 0, "magnetic_order": "antiferromagnetic"}, "notes_on_the_results": {"notes": ["The fit is too poor for any of the figures below to be given as a value. Such a misfit comes from couplings of more than two spins, from orbitals that are filled differently in different orders, or from longer couplings than could be fitted.", "They are fitted to E = −Σ J e·e over pairs of unit vectors, so a positive J favours parallel spins. There are 5 couplings, out to 8.5 Å, which take in those of longer bonds. Of the couplings, 3 are too small to tell from none, and taken as none. The fit misses the energies by 0.48 meV per spin, where those energies span 5.0 meV per spin. The spins are Pu 5.0 μB, by the orders' net moments. Spin–orbit coupling is left out, and the functional describes the f moments of Pu badly, so what follows may be far from the truth.", "The chief couplings in meV, each with the first atom's number of such neighbours and how their spins lie: Pu–Pu −1.73 (2 at 4.27 Å, opposed), −0.48 (2 at 7.35 Å, opposed).", "All of one atom's couplings add up to: Pu +4.40 meV. In such a sum each counts as positive where it favours this order. In the model, parallel spins lie 4.4 meV per spin above this order, with the structure held.", "In the model this order is stable against every small turn, so no spiral, canting or other order lies lower.", "In a classical Monte Carlo (UppASD) it orders at 6.2 K, against 17 K in mean field. In one direction its order has next to no stiffness, since its layers or chains are hardly coupled or since couplings cancel, and a lone layer or chain of such spins never quite orders. So the Monte Carlo's figure is only an estimate: the temperature at which the order spreads across the finite sample that was simulated, or across one of its layers. Whether and where the real crystal orders would depend on its anisotropy and on quantum fluctuations, which are left out. The Curie–Weiss temperature is −17 K for these classical spins.", "Magnons, by UppASD's linear spin-wave theory without anisotropy: their band is 1.8 meV wide, and long waves travel at 1.0 km/s in the fastest direction. The long waves' speed in the slowest direction couldn't be settled.", "The remaining notes are on the crystal's structure and ground state.", "The ground state's moments on plutonium are the spins alone, without the orbital moments that spin–orbit coupling brings. The real moments on plutonium, and their order, may be quite different, or they may vanish."]}, "run_times": {"this_property": ["r²SCAN+rVV10 single point, 16 runs (spin-polarised): from 58 s (16 atoms, 48 k-points) to 4.2 min (32 atoms, 20 k-points) on 16 vCPUs (Intel Xeon), summing to 32 min.", "UppASD, classical Heisenberg Monte Carlo temperature scan with the model's ground state and spin waves (2 spins and 4 couplings per cell, supercells of some thousands of spins): 26 s on 16 vCPUs (AMD EPYC).", "Together these used 8.6 vCPU-hours."]}}